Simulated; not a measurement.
{"formula": "La2NiPt4As3", "space_group": "P-4m2", "property": "electric field gradients and quadrupole couplings", "method": {"name": "r²SCAN", "program": "our DFT code", "known_error": "In our tests on 74 crystals, none a known magnet or with a U, 83 quadrupole couplings lay typically 10% from the measured ones, but small ones can be far off, and in four salts with nearly degenerate d orbitals Fe's Mössbauer splittings were mostly 1.6 to 3 times too large."}, "notes": ["The gradients are for atoms at rest. Vzz is the tensor's principal value of largest size. A coupling is the size of eQVzz/h, for the isotope's tabulated quadrupole moment Q (Stone, IAEA, INDC(NDS)-0833, 2021). A site's number counts its element's sites in the structure's order.", "Spin–orbit coupling is left out, which can move the gradients at and beside Pt. In our tests it moved some heavy elements' by next to nothing, and Bi's in Bi₂Se₃ by over half.", "The gradient at Ni is less sure than the known error says. In our repeats of gradients over 0.3 × 10²¹ V/m² that passed our other checks, our DFT code's and VASP's sizes differed by over a quarter at 17 of 48 sites of Ni and 12 of 44 of Ir, against 4% of all others.", "The gradients are those of the magnetic state, whose order, uneven filling of the orbitals or slight distortion can give a site a gradient or an asymmetry that the structure's symmetry forbids. Where it makes a site's atoms differ, the largest is given. An NQR line leaves out the hyperfine field of that order, which would split it.", "The remaining notes are on the crystal's structure and ground state.", "r²SCAN can give a metal moments that are too large, or that the real one lacks, and can choose the wrong order."], "caution": "Some of these results are doubtful; see the notes after them.", "values": {"sites": {"La": {"Vzz_1e21_V_per_m2": -2.86, "asymmetry": 0.9, "isotope": "139La", "quadrupole_coupling_size_MHz": 14.2, "highest_NQR_line_MHz": 2.79}, "Ni": {"Vzz_1e21_V_per_m2": -2.39, "asymmetry": 0.0, "isotope": "61Ni", "quadrupole_coupling_size_MHz": 9.37, "highest_NQR_line_MHz": 4.68}, "Pt1": {"Vzz_1e21_V_per_m2": null}, "Pt2": {"Vzz_1e21_V_per_m2": null}, "Pt3": {"Vzz_1e21_V_per_m2": null}, "As1": {"Vzz_1e21_V_per_m2": -2.6, "asymmetry": 0.0, "Vzz_axis": "along c", "isotope": "75As", "quadrupole_coupling_size_MHz": 19.5, "highest_NQR_line_MHz": 9.76}, "As2": {"Vzz_1e21_V_per_m2": -2.07, "asymmetry": 0.88, "Vzz_axis": "at right angles to c", "isotope": "75As", "quadrupole_coupling_size_MHz": 15.6, "highest_NQR_line_MHz": 8.73}}}, "structure": {"cell": {"a": 4.4, "c": 9.885}, "sites": [["La", "2g", 0, 0.5, 0.2478], ["Ni", "1a", 0, 0, 0], ["Pt", "1c", 0.5, 0.5, 0.5], ["Pt", "1d", 0, 0, 0.5], ["Pt", "2g", 0, 0.5, 0.8836], ["As", "1b", 0.5, 0.5, 0], ["As", "2g", 0, 0.5, 0.6337]], "relaxed_in": "r²SCAN", "starting_structure": "a calculated one from the Alexandria database"}, "ground_state": {"method": "r²SCAN", "program": "our DFT code", "energy_above_hull_meV_per_atom": 105, "magnetic_order": "antiferromagnetic"}, "notes_on_the_results": {"notes": ["In 10²¹ V/m², Vzz comes out as −2.6 (asymmetry 0.00) at Pt1, −0.14 (asymmetry 0.00) at Pt2 and +11.3 (asymmetry 0.28) at Pt3. That isn't given as a value, since it's what is left of large parts that cancel, on which our codes have disagreed.", "By Löwdin's projections, As1's p orbital along the axis of Vzz holds 1.23 electrons, and the two across it 1.23 each on average; As2's p orbital along the axis of Vzz holds 1.24 electrons, and the two across it 1.20 each on average. These counts move charge from anions to cations, so they compare only between sites with like neighbours, and to about 0.03 electron. In our tests an imbalance of under 0.2 electron followed the gradient poorly.", "At La and Ni, a coarser mesh of k-points may change the gradient by up to a quarter, or by 0.04 × 10²¹ V/m² where it is small.", "Where the asymmetry is near 1, Vzz's sign and axis say little."]}, "run_times": {"this_property": ["Our DFT code, r²SCAN single point with electric field gradients, 2 runs (20 atoms, spin-polarised): 83 s (256 k-points) and 3.0 min (484 k-points) on 16 vCPUs (Intel Xeon).", "Our DFT code, r²SCAN single point (20 atoms, 256 k-points, spin-polarised): 81 s on 16 vCPUs (AMD EPYC).", "Together these used 92 vCPU-minutes."]}}